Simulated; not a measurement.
{"material": "amorphous Y₀.₇B₀.₃O₁.₀₉N₀.₂₇ on 4H-SiC", "family": "amorphous insulators on GaN and silicon carbide", "design": {"channel": "4H-SiC", "host": "Y", "guest": "B", "share": 0.3, "nitrogen": 0.2}, "what": "one cell of amorphous Y₀.₇B₀.₃O₁.₀₉N₀.₂₇", "formula": "Y33B14N13O51", "method": "Quenched from the melt with the learned potential PET-MAD, which also gave the vibrations, and relaxed with its cell in r²SCAN (our DFT code). The gap with vibrations is from one snapshot, so its difference from the gap at rest is noisy. A gap is at Γ. It passes over one filled level for every 20 anions, and up to as many empty ones that are spread over fewer than ten atoms. The optical permittivity is from r²SCAN in VASP.", "check_against_measurements": {"summary": "Barriers for holes were compared with 18 photoemission values from three groups, mostly of simple oxides on GaN. A change of insulator within one group's values was 0.63 eV off, against 1.03 eV for predicting no change, but among the metal oxides alone it was hardly better than predicting no change. Barriers for electrons failed the same check (1.6 eV off, no better than no change), and oxynitrides, the interface's own dipole and the other properties are unchecked.", "properties": {"barrier for holes": {"bar": "missed, with an error in a change of 0.63 eV, where 0.5 was allowed and predicting no change gives 1.03", "least_change_taken_as_resolved": "0.65 eV"}}, "failed": {"barrier for electrons": "an error in a change of 1.63 eV, against a bar of 0.50 and 1.60 for predicting no change"}}, "known_limit": "Against 12 measured cases on GaN and SiC, ten of this method's conduction edges were within about 0.8 eV, as often high as low. MgO's was about 3 eV too low, and that of an oxide of Al and Ti 1.5 eV too high. So a change in the barrier for electrons between insulators was no better than predicting none.", "caveats": ["By our own rule, a cell is partly crystallised if its cations' strongest Bragg peak is over half a perfect crystal's. Glassy ones have 0.15 to 0.4 of it, and some lie between.", "The hybrid's gaps of these glasses can miss those of real films by about 2 eV either way. Silica's is 9.9 eV against a measured 8.9 (Afanas'ev and Stesmans, 2000), and MgO's barriers on GaN are 2.3 eV for holes and 0.1 for electrons, against a measured 1.2 and 2.8 (Supardan and colleagues, 2019)."], "quench_ps": 14.1, "partly_crystallised": false, "density_g_cm3": 4.48, "optical_permittivity_zz": 3.697, "gap_ev": {"r2scan": 3.813, "hse06": 4.678, "dielectric_dependent_pbe0": 5.577, "dielectric_dependent_pbe0_with_vibrations": 5.158}, "cations": {"B": {"anions_around": 2.643, "median_bond_angstrom": 1.371}, "Y": {"anions_around": 6.788, "median_bond_angstrom": 2.346}}, "largest_force_left_ev_angstrom": 0.038, "structure_from_learned_potential": {"lattice_angstrom": [[11.561, 0.0, 0.0], [0.0, 11.561, 0.0], [0.0, 0.0, 11.561]], "sites_fractional": [["O", 0.0582, 0.6069, 0.6763], ["B", 0.8389, 0.4953, 0.4548], ["O", 0.9992, 0.2159, 0.1765], ["N", 0.8679, 0.5203, 0.3358], ["B", 0.1542, 0.5322, 0.6905], ["O", 0.6759, 0.4981, 0.728], ["B", 0.7028, 0.097, 0.6321], ["O", 0.344, 0.5669, 0.1719], ["O", 0.3518, 0.9511, 0.9004], ["Y", 0.1991, 0.2967, 0.5365], ["O", 0.228, 0.422, 0.9705], ["Y", 0.3317, 0.7256, 0.5905], ["O", 0.8209, 0.8654, 0.2249], ["Y", 0.3621, 0.1436, 0.9934], ["O", 0.001, 0.4485, 0.1077], ["O", 0.1744, 0.7007, 0.9797], ["O", 0.7866, 0.2451, 0.0641], ["Y", 0.6689, 0.5008, 0.289], ["B", 0.3046, 0.9396, 0.2108], ["O", 0.053, 0.9783, 0.164], ["O", 0.9487, 0.1119, 0.9545], ["B", 0.7159, 0.656, 0.4802], ["B", 0.5999, 0.9871, 0.2299], ["Y", 0.538, 0.4693, 0.557], ["Y", 0.6075, 0.2628, 0.1281], ["O", 0.3781, 0.3529, 0.5734], ["N", 0.4228, 0.3541, 0.0503], ["O", 0.6514, 0.4509, 0.1035], ["B", 0.2098, 0.549, 0.3895], ["Y", 0.8201, 0.4448, 0.016], ["O", 0.702, 0.0117, 0.5461], ["O", 0.3487, 0.2088, 0.8158], ["Y", 0.5806, 0.8561, 0.5789], ["N", 0.5584, 0.113, 0.9808], ["O", 0.4815, 0.1267, 0.4493], ["Y", 0.3176, 0.7444, 0.8692], ["O", 0.7081, 0.3204, 0.3027], ["Y", 0.8994, 0.6988, 0.269], ["N", 0.87, 0.0945, 0.3751], ["Y", 0.0618, 0.7877, 0.6157], ["O", 0.4779, 0.0067, 0.6687], ["Y", 0.848, 0.9129, 0.4537], ["Y", 0.0604, 0.2889, 0.0102], ["N", 0.7211, 0.5399, 0.4911], ["O", 0.866, 0.5809, 0.8808], ["O", 0.2627, 0.5833, 0.7108], ["N", 0.233, 0.2793, 0.125], ["Y", 0.4575, 0.1968, 0.6598], ["Y", 0.8394, 0.9101, 0.8057], ["O", 0.9029, 0.4313, 0.5304], ["O", 0.0518, 0.9568, 0.868], ["O", 0.6804, 0.8263, 0.7481], ["O", 0.4497, 0.7915, 0.7371], ["Y", 0.0619, 0.8394, 0.0385], ["Y", 0.4359, 0.7035, 0.3017], ["O", 0.6803, 0.359, 0.8796], ["O", 0.9211, 0.3418, 0.8709], ["N", 0.1727, 0.4449, 0.3561], ["O", 0.2126, 0.8262, 0.7338], ["O", 0.3116, 0.8222, 0.2001], ["N", 0.662, 0.0817, 0.2265], ["O", 0.5222, 0.3695, 0.7428], ["Y", 0.7878, 0.2023, 0.8845], ["Y", 0.9383, 0.4612, 0.7185], ["Y", 0.9908, 0.372, 0.297], ["O", 0.748, 0.0746, 0.7402], ["B", 0.6277, 0.4067, 0.786], ["Y", 0.4924, 0.5443, 0.0508], ["Y", 0.869, 0.0671, 0.1623], ["N", 0.2572, 0.6508, 0.4141], ["O", 0.4339, 0.8344, 0.4613], ["O", 0.3193, 0.0278, 0.1371], ["O", 0.2597, 0.1233, 0.6108], ["O", 0.5575, 0.7572, 0.956], ["O", 0.4314, 0.5719, 0.8737], ["B", 0.967, 0.151, 0.4025], ["Y", 0.163, 0.1339, 0.2373], ["Y", 0.1623, 0.5653, 0.1036], ["Y", 0.3542, 0.392, 0.2691], ["O", 0.5852, 0.657, 0.1948], ["N", 0.138, 0.4099, 0.6937], ["O", 0.2, 0.8666, 0.5159], ["Y", 0.5837, 0.6605, 0.7841], ["N", 0.7154, 0.7671, 0.4567], ["O", 0.9876, 0.7841, 0.4223], ["O", 0.8205, 0.6488, 0.0701], ["O", 0.3066, 0.2083, 0.3737], ["O", 0.6586, 0.2038, 0.6039], ["O", 0.1514, 0.1266, 0.922], ["Y", 0.3327, 0.0011, 0.4868], ["B", 0.0496, 0.0648, 0.9166], ["B", 0.8666, 0.669, 0.9586], ["Y", 0.3315, 0.4133, 0.8015], ["N", 0.736, 0.9711, 0.9856], ["O", 0.4904, 0.5016, 0.3666], ["O", 0.9189, 0.8981, 0.6357], ["O", 0.0666, 0.7112, 0.1898], ["N", 0.063, 0.2116, 0.4137], ["O", 0.5103, 0.6414, 0.5973], ["B", 0.6489, 0.0453, 0.0006], ["B", 0.2984, 0.3531, 0.0495], ["O", 0.5479, 0.8899, 0.2245], ["O", 0.4865, 0.251, 0.2876], ["B", 0.4248, 0.1939, 0.3692], ["Y", 0.2352, 0.0178, 0.7714], ["Y", 0.6794, 0.1723, 0.4015], ["Y", 0.5322, 0.9329, 0.8446], ["Y", 0.1566, 0.8088, 0.3375], ["Y", 0.6791, 0.7976, 0.1008], ["O", 0.2534, 0.9757, 0.3173], ["O", 0.9064, 0.7782, 0.9351]]}, "structure_after_r2scan": {"lattice_angstrom": [[11.373, -0.06, -0.334], [-0.06, 11.624, -0.062], [-0.334, -0.062, 11.461]], "sites_fractional": [["O", 0.0565, 0.6015, 0.6649], ["B", 0.8489, 0.4937, 0.4557], ["O", 0.9964, 0.1971, 0.1656], ["N", 0.8701, 0.5317, 0.3396], ["B", 0.154, 0.527, 0.6793], ["O", 0.6784, 0.4994, 0.7428], ["B", 0.6931, 0.0887, 0.6402], ["O", 0.3381, 0.5622, 0.1772], ["O", 0.3577, 0.9621, 0.8866], ["Y", 0.198, 0.304, 0.5294], ["O", 0.2226, 0.4202, 0.9765], ["Y", 0.33, 0.7261, 0.5928], ["O", 0.806, 0.8661, 0.2452], ["Y", 0.3541, 0.1389, 0.9856], ["O", 0.9923, 0.4394, 0.1077], ["O", 0.1871, 0.699, 0.9787], ["O", 0.7898, 0.2489, 0.0561], ["Y", 0.6713, 0.5002, 0.2948], ["B", 0.2946, 0.9308, 0.194], ["O", 0.0477, 0.9586, 0.195], ["O", 0.9398, 0.0991, 0.908], ["B", 0.7233, 0.6501, 0.4915], ["B", 0.5899, 0.9955, 0.2363], ["Y", 0.541, 0.474, 0.5608], ["Y", 0.6142, 0.2645, 0.1268], ["O", 0.3861, 0.3502, 0.5456], ["N", 0.4217, 0.3502, 0.0595], ["O", 0.6539, 0.4528, 0.1095], ["B", 0.1996, 0.5512, 0.388], ["Y", 0.8154, 0.4511, 0.0072], ["O", 0.6987, 0.0121, 0.5473], ["O", 0.3525, 0.2183, 0.8141], ["Y", 0.5856, 0.8461, 0.5852], ["N", 0.5597, 0.1149, 0.9824], ["O", 0.4947, 0.1327, 0.451], ["Y", 0.3339, 0.7568, 0.8819], ["O", 0.7506, 0.3217, 0.3024], ["Y", 0.9001, 0.701, 0.261], ["N", 0.8707, 0.0895, 0.3839], ["Y", 0.0592, 0.7837, 0.6125], ["O", 0.4745, 0.0084, 0.6597], ["Y", 0.8402, 0.9086, 0.4532], ["Y", 0.05, 0.281, 0.0061], ["N", 0.7362, 0.5344, 0.5052], ["O", 0.8815, 0.5904, 0.8875], ["O", 0.2675, 0.5731, 0.691], ["N", 0.2318, 0.2613, 0.1132], ["Y", 0.4549, 0.204, 0.6587], ["Y", 0.8524, 0.9145, 0.8178], ["O", 0.9134, 0.4127, 0.5165], ["O", 0.0685, 0.9488, 0.8646], ["O", 0.6896, 0.8188, 0.7622], ["O", 0.4543, 0.7958, 0.7365], ["Y", 0.0964, 0.8474, 0.0434], ["Y", 0.4305, 0.7004, 0.3061], ["O", 0.662, 0.3579, 0.8893], ["O", 0.9087, 0.3449, 0.8617], ["N", 0.1686, 0.4427, 0.357], ["O", 0.2172, 0.8158, 0.7328], ["O", 0.2952, 0.8136, 0.1889], ["N", 0.6546, 0.0894, 0.2367], ["O", 0.5112, 0.382, 0.7381], ["Y", 0.7736, 0.2041, 0.8769], ["Y", 0.9371, 0.4576, 0.7107], ["Y", 0.9631, 0.361, 0.2938], ["O", 0.7173, 0.0539, 0.7545], ["B", 0.6187, 0.4114, 0.7926], ["Y", 0.4845, 0.5378, 0.0591], ["Y", 0.8649, 0.0486, 0.1758], ["N", 0.2441, 0.6567, 0.4108], ["O", 0.4338, 0.8294, 0.4612], ["O", 0.2702, 0.0008, 0.1018], ["O", 0.268, 0.1317, 0.5994], ["O", 0.5388, 0.7752, 0.9579], ["O", 0.4313, 0.5751, 0.8801], ["B", 0.9733, 0.144, 0.4047], ["Y", 0.1656, 0.13, 0.2357], ["Y", 0.1549, 0.5656, 0.1008], ["Y", 0.3539, 0.3959, 0.2815], ["O", 0.5816, 0.6573, 0.199], ["N", 0.1355, 0.406, 0.6933], ["O", 0.201, 0.8841, 0.5212], ["Y", 0.5855, 0.6635, 0.7946], ["N", 0.7111, 0.7585, 0.465], ["O", 0.9861, 0.7883, 0.4217], ["O", 0.8076, 0.6595, 0.0646], ["O", 0.3209, 0.2106, 0.356], ["O", 0.6676, 0.2032, 0.6213], ["O", 0.1467, 0.1353, 0.895], ["Y", 0.3494, 0.0038, 0.4844], ["B", 0.0516, 0.0629, 0.8907], ["B", 0.8731, 0.6795, 0.9646], ["Y", 0.3228, 0.4149, 0.8102], ["N", 0.7366, 0.9708, 0.0042], ["O", 0.4929, 0.5166, 0.3713], ["O", 0.9189, 0.8944, 0.6424], ["O", 0.0656, 0.7112, 0.1839], ["N", 0.0705, 0.2064, 0.4046], ["O", 0.5164, 0.6447, 0.6052], ["B", 0.6504, 0.0471, 0.0121], ["B", 0.295, 0.3456, 0.0524], ["O", 0.5342, 0.8995, 0.2244], ["O", 0.5132, 0.2792, 0.3138], ["B", 0.4412, 0.2062, 0.3734], ["Y", 0.2356, 0.0102, 0.7485], ["Y", 0.6925, 0.184, 0.4109], ["Y", 0.5436, 0.9433, 0.8394], ["Y", 0.1512, 0.8245, 0.3371], ["Y", 0.6651, 0.8013, 0.1082], ["O", 0.2803, 0.9774, 0.305], ["O", 0.922, 0.7866, 0.9518]]}, "run_times": ["r²SCAN and HSE06 on the channel's crystal in our DFT code (8 atoms): 8 s on 16 vCPUs (Intel Xeon).", "melt, quench and vibrations of the glass with PET-MAD, 6 runs (111 atoms): 1,964 to 2,758 s each on 4 vCPUs (AMD EPYC).", "r²SCAN relaxation of the glass in our DFT code, 6 runs (111 atoms): 169 to 713 s each on 16 vCPUs (Intel Xeon).", "levels of the glass in our DFT code, once with HSE06 and twice with dielectric-dependent PBE0, 6 runs (111 atoms): 288 to 372 s each on 16 vCPUs (Intel Xeon).", "melt and quench of the insulator on the channel with PET-MAD, 10 runs (283 atoms): 841 to 4,399 s each on 16 vCPUs (AMD EPYC, Intel Xeon).", "r²SCAN relaxation of the stack in our DFT code, 10 runs (379 atoms): 277 to 618 s each on 16 vCPUs (Intel Xeon)."]}